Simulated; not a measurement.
{"formula": "MgZrZn4", "space_group": "P6/mmm", "property": "electric field gradients and quadrupole couplings", "method": {"name": "r²SCAN", "program": "dft", "known_error": "In our tests on 74 crystals, 83 quadrupole couplings of various elements lay typically 10% from the measured ones, and within 25% four times in five, though small ones can be far off."}, "notes": ["The gradients are for atoms at rest. Vzz is the tensor's principal value of largest size. A coupling is the size of eQVzz/h, for the isotope's tabulated quadrupole moment Q (Stone, IAEA, INDC(NDS)-0833, 2021)."], "caution": "Some of these results are doubtful; see the notes after them.", "values": {"sites": {"Mg": {"Vzz_1e21_V_per_m2": -1.84, "asymmetry": 0.0, "isotope": "25Mg", "quadrupole_coupling_size_MHz": 8.85, "highest_NQR_line_MHz": 2.66}, "Zr": {"Vzz_1e21_V_per_m2": -2.47, "asymmetry": 0.0, "isotope": "91Zr", "quadrupole_coupling_size_MHz": 10.5, "highest_NQR_line_MHz": 3.15}, "Zn": {"Vzz_1e21_V_per_m2": 7.58, "asymmetry": 0.0, "Vzz_axis": "along c", "isotope": "67Zn", "quadrupole_coupling_size_MHz": 22.4, "highest_NQR_line_MHz": 6.71}}}, "structure": {"cell": {"a": 4.32, "c": 6.224}, "sites": [["Mg", "1a", 0, 0, 0], ["Zr", "1b", 0, 0, 0.5], ["Zn", "4h", "1/3", "2/3", 0.2644]], "relaxed_in": "r²SCAN", "starting_structure": "a guess, made by putting other elements into another crystal's structure, and relaxing or resizing it with learned potentials"}, "ground_state": {"method": "r²SCAN", "program": "dft", "energy_above_hull_meV_per_atom": 0, "magnetic_order": "none"}, "notes_on_the_results": {"notes": ["At Mg and Zr, a coarser mesh of k-points may change the gradient by up to a quarter, or by 0.04 × 10²¹ V/m² where it is small."]}, "run_times": {"this_property": ["r²SCAN single point with electric field gradients, 2 runs (6 atoms): 16 s (2,250 k-points) and 26 s (4,693 k-points) on 4 vCPUs (AMD EPYC)."]}}